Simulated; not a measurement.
{"formula": "PbMgMnBr6", "space_group": "P-31c", "property": "band gap", "method": {"name": "HSE06, without phonons or spin–orbit coupling, but for the values that name the coupling", "program": "dft", "known_error": "In our tests on 44 magnetic insulators of 3d metals, HSE06 missed the measured gap, mostly an edge of absorption, by 0.7 eV on average, and was usually too wide."}, "notes": ["HSE06's band edges were sought on its k-mesh, at points where the ground state's bands lie at or near their edges, and where its own levels pointed to a narrower gap. So a place that symmetry doesn't fix is usually taken from those bands, and is only rough.", "Excitations within a partly filled d shell can absorb light far below this gap.", "That is with the moments along c, and is only an estimate, since a magnet's band edges may be other states in the two methods.", "Coordinates of k are in the reciprocal axes of the conventional cell.", "The remaining notes are on the crystal's structure and ground state.", "r²SCAN+U+rVV10 can choose the wrong magnetic order, or give one to a crystal that really has none."], "structure": {"cell": {"a": 6.882, "c": 12.926}, "sites": [["Pb", "2b", 0, 0, 0], ["Mg", "2c", "1/3", "2/3", 0.25], ["Mn", "2d", "2/3", "1/3", 0.25], ["Br", "12i", -0.0019, 0.3619, 0.6322]], "relaxed_in": "r²SCAN+U+rVV10 (U = 1.7 eV on Mn)", "starting_structure": "a calculated one from the Alexandria database"}, "values": {"band_gap_eV": 4.0, "gap_type": "indirect, but nearly direct", "valence_top_at": "near k = (0.33, 0.33, 0.25)", "conduction_bottom_at": "H", "least_direct_gap_eV": 4.02, "least_direct_gap_at": "near k = (0.33, 0.33, 0.42)", "band_gap_with_spin_orbit_eV": 3.13, "sizes_of_the_largest_moments_within_atomic_spheres_μB": {"Mn": 4.55}}, "ground_state": {"method": "r²SCAN+U+rVV10", "program": "dft", "energy_above_hull_meV_per_atom": 33, "band_gap_eV": 3.48, "band_gap_with_spin_orbit_eV": 2.61, "magnetic_order": "antiferromagnetic"}, "notes_on_the_results": {"notes": ["At their nearest, the two edges' k-points lie 0.12 Å⁻¹ apart.", "The gap with spin–orbit coupling is HSE06's, less the 0.87 eV that the coupling takes from the gap in r²SCAN+U+rVV10 on this structure."]}, "run_times": {"this_property": ["HSE06 single point with band energies (18 atoms, 12 k-points, bands at 5 k-points, spin-polarised): 2.5 min on 16 vCPUs (Intel Xeon)."]}}